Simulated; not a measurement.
{"formula": "MnCr2S4", "space_group": "Fd-3m", "property": "formation and cohesive energy", "units": {"formation energy": "eV per atom", "cohesive energy": "eV per atom"}, "notes": ["The measured volume is a single paper's, mostly at room temperature, and other papers' can differ from it by 1 or 2%.", "These energies are for 0 K, without zero-point motion, and without spin–orbit coupling unless their method names it.", "The starting structure is a measured one from the Crystallography Open Database, with 14 atoms in the primitive cell.", "The ground states with a U are in PBE+U (U = 3.9 eV on Mn and 2.8 eV on Cr).", "Each ground state has the lowest of a few collinear magnetic orders, which needn't be the real crystal's.", "A method without structure_from relaxed the crystal itself. Its time sums all of its runs on this crystal, with any search of magnetic orders. A method with structure_from starts from that ground state, whose runs its time leaves out, and so does one with relaxed_again_from, which then relaxes the crystal by its own method. Runs on elements and free atoms, which many crystals share, are mostly left out too. Machines differ, so like runs' times can differ severalfold. K-points are counted before symmetry."], "caution": "Some of these results are doubtful; see the notes after them.", "calculated": {"the local density approximation": [{"method": "LDA", "program": "our DFT code", "notes": ["The ground state's runs didn't search the filling of the open d or f shell, so a state of lower energy, perhaps with a gap, may have been missed.", "Its PAW files were made for PBE, and in tests two programs' LDA formation energies typically differed by 0.01 eV per atom, and by 0.02 in oxides."], "values": {"formation energy": -0.593}, "volume_above_measured_percent": -11.9, "magnetic_order": "ferrimagnetic", "vCPU_hours": 0.96, "longest_run": "Our DFT code, LDA single point (28 atoms, 108 k-points, spin-polarised): 60 s on 16 vCPUs (Intel Xeon)"}], "GGAs": [{"method": "BLYP", "program": "our DFT code", "values": {"formation energy": -0.784}, "volume_above_measured_percent": 3.8, "magnetic_order": "ferrimagnetic", "vCPU_hours": 0.15, "longest_run": "Our DFT code, BLYP single point with band energies (14 atoms, 5×5×5 k-mesh, bands at 34 k-points, spin-polarised): 12 s on 4 vCPUs (AMD EPYC)"}, {"method": "PBE", "program": "our DFT code", "values": {"formation energy": -0.718}, "volume_above_measured_percent": -2.0, "magnetic_order": "ferrimagnetic", "vCPU_hours": 0.18, "longest_run": "Our DFT code, PBE single point (14 atoms, 4×4×4 k-mesh, spin-polarised, light settings): 12 s on 4 vCPUs (AMD EPYC)"}, {"method": "PBEsol", "program": "our DFT code", "notes": ["The ground state's runs didn't search the filling of the open d or f shell, so a state of lower energy, perhaps with a gap, may have been missed."], "values": {"formation energy": -0.675}, "volume_above_measured_percent": -7.3, "magnetic_order": "ferrimagnetic", "vCPU_hours": 0.74, "longest_run": "Our DFT code, PBEsol single point (28 atoms, 216 k-points, spin-polarised): 40 s on 16 vCPUs (AMD EPYC)", "notes_on_the_results": {"notes": ["Its formation energy is from α-Mn (space group I-43m, taken as ferrimagnetic, unlike the real metal), bcc Cr (space group Im-3m) and orthorhombic S₈ (space group Fddd)."]}}, {"method": "revPBE", "program": "our DFT code", "values": {"formation energy": -0.703}, "volume_above_measured_percent": 1.6, "magnetic_order": "ferrimagnetic", "vCPU_hours": 0.22, "longest_run": "Our DFT code, revPBE single point with band energies (14 atoms, 6×6×6 k-mesh, bands at 33 k-points, spin-polarised): 23 s on 4 vCPUs (AMD EPYC)"}, {"method": "RPBE", "program": "our DFT code", "values": {"formation energy": -0.712}, "volume_above_measured_percent": 2.7, "magnetic_order": "ferrimagnetic", "vCPU_hours": 0.2, "longest_run": "Our DFT code, RPBE single point with band energies (14 atoms, 5×5×5 k-mesh, bands at 34 k-points, spin-polarised): 19 s on 4 vCPUs (AMD EPYC)"}], "GGAs with dispersion forces": [{"method": "BEEF-vdW", "program": "VASP 6.6.1", "values": {"formation energy": -0.811}, "volume_above_measured_percent": 1.6, "magnetic_order": "ferrimagnetic"}, {"method": "optB86b-vdW", "program": "VASP 6.6.1", "values": {"formation energy": -0.758}, "volume_above_measured_percent": -3.9, "magnetic_order": "ferrimagnetic, undecided"}, {"method": "optB88-vdW", "program": "VASP 6.6.1", "values": {"formation energy": -0.817}, "volume_above_measured_percent": -2.1, "magnetic_order": "ferrimagnetic"}, {"method": "PBE+D3", "program": "our DFT code", "caution": "Some of these results are doubtful; see the notes after them.", "values": {"formation energy": -0.843}, "volume_above_measured_percent": -3.9, "magnetic_order": "ferrimagnetic", "vCPU_hours": 0.31, "longest_run": "Our DFT code, PBE+D3 relaxation (28 atoms, 36 k-points, spin-polarised, 7 steps): 31 s on 16 vCPUs (AMD EPYC)"}, {"method": "rev-vdW-DF2", "program": "VASP 6.6.1", "values": {"formation energy": -0.755}, "volume_above_measured_percent": -3.9, "magnetic_order": "ferrimagnetic"}, {"method": "rVV10", "program": "VASP 6.6.1", "values": {"formation energy": -0.747}, "volume_above_measured_percent": -0.8, "magnetic_order": "ferrimagnetic"}, {"method": "vdW-DF-cx", "program": "VASP 6.6.1", "values": {"formation energy": -0.735}, "volume_above_measured_percent": -5.2, "magnetic_order": "ferrimagnetic, undecided", "notes_on_the_results": {"notes": ["Its formation energy is from antiferromagnetic fcc Mn (space group Fm-3m, not its usual form), antiferromagnetic bcc Cr (space group Im-3m) and orthorhombic S₈ (space group Fddd)."]}}, {"method": "vdW-DF2", "program": "VASP 6.6.1", "values": {"formation energy": -0.881}, "volume_above_measured_percent": 5.9, "magnetic_order": "ferrimagnetic, undecided"}, {"method": "vdW-DF3-opt2", "program": "VASP 6.6.1", "values": {"formation energy": -0.751}, "volume_above_measured_percent": -4.5, "magnetic_order": "ferrimagnetic", "notes_on_the_results": {"notes": ["Its formation energy is from antiferromagnetic fcc Mn (space group Fm-3m, not its usual form), antiferromagnetic bcc Cr (space group Im-3m) and orthorhombic S₈ (space group Fddd)."]}}], "meta-GGAs": [{"method": "LAK", "program": "VASP 6.6.1", "values": {"formation energy": -1.169}, "volume_above_measured_percent": 3.9, "magnetic_order": "ferrimagnetic, undecided"}, {"method": "MS2", "program": "VASP 6.6.1", "values": {"formation energy": -0.996}, "volume_above_measured_percent": -1.0, "magnetic_order": "ferrimagnetic", "notes_on_the_results": {"notes": ["Its formation energy is from antiferromagnetic distorted δ-Mn (space group I4/mmm, not its usual form), antiferromagnetic bcc Cr (space group Im-3m) and orthorhombic S₈ (space group Fddd)."]}}, {"method": "OFR2", "program": "VASP 6.6.1", "notes": ["In our tests this functional took one or more elements, which it isn't run on, to energies that seem too low by over 0.1 eV per atom. A compound could do the same."], "values": {"formation energy": -0.882}, "volume_above_measured_percent": -4.0, "magnetic_order": "ferrimagnetic"}, {"method": "revTPSS", "program": "VASP 6.6.1", "notes": ["In our tests this functional took one or more elements, which it isn't run on, to energies that seem too low by over 0.1 eV per atom. A compound could do the same."], "values": {"formation energy": -0.739}, "volume_above_measured_percent": -2.4, "magnetic_order": "ferrimagnetic"}, {"method": "r²SCAN", "program": "our DFT code", "values": {"formation energy": -1.108, "cohesive energy": 4.25}, "volume_above_measured_percent": -0.2, "magnetic_order": "ferrimagnetic", "vCPU_hours": 0.25, "longest_run": "Our DFT code, r²SCAN single point (14 atoms, 6×6×6 k-mesh, spin-polarised): 19 s on 4 vCPUs (AMD EPYC)", "notes_on_the_results": {"notes": ["Its formation energy is from antiferromagnetic δ-Mn (space group Im-3m, lower in r²SCAN than its usual form), antiferromagnetic bcc Cr (space group Im-3m) and orthorhombic S₈ (space group Fddd)."]}}, {"method": "r²SCAN", "program": "VASP 6.6.1", "values": {"formation energy": -1.119, "cohesive energy": 4.25}, "volume_above_measured_percent": 0.0, "magnetic_order": "ferrimagnetic", "notes_on_the_results": {"notes": ["Its formation energy is from antiferromagnetic δ-Mn (space group Im-3m, lower in r²SCAN than its usual form), antiferromagnetic bcc Cr (space group Im-3m) and orthorhombic S₈ (space group Fddd)."]}}, {"method": "r²SCAN+D3", "program": "our DFT code", "caution": "Some of these results are doubtful; see the notes after them.", "values": {"formation energy": -1.162}, "volume_above_measured_percent": -2.0, "magnetic_order": "ferrimagnetic", "vCPU_hours": 0.28, "longest_run": "Our DFT code, r²SCAN+D3 relaxation (14 atoms, 4×4×4 k-mesh, spin-polarised, 5 steps): 18 s on 4 vCPUs (AMD EPYC)"}, {"method": "r²SCAN+D4", "program": "our DFT code", "values": {"formation energy": -1.148}, "volume_above_measured_percent": -1.5, "magnetic_order": "ferrimagnetic", "vCPU_hours": 0.21, "longest_run": "Our DFT code, r²SCAN+D4 single point (14 atoms, 6×6×6 k-mesh, spin-polarised): 19 s on 4 vCPUs (AMD EPYC)"}, {"method": "r²SCAN+rVV10", "program": "our DFT code", "values": {"formation energy": -1.112, "cohesive energy": 4.44}, "volume_above_measured_percent": -1.3, "magnetic_order": "ferrimagnetic", "vCPU_hours": 0.4, "longest_run": "Our DFT code, r²SCAN+rVV10 single point with band energies (14 atoms, 6×6×6 k-mesh, bands at 15 k-points, spin-polarised): 18 s on 16 vCPUs (Intel Xeon)", "notes_on_the_results": {"notes": ["Its formation energy is from antiferromagnetic δ-Mn (space group Im-3m, lower in r²SCAN+rVV10 than its usual form), antiferromagnetic bcc Cr (space group Im-3m) and orthorhombic S₈ (space group Fddd)."]}}, {"method": "SCAN", "program": "VASP 6.6.1", "values": {"formation energy": -1.115}, "volume_above_measured_percent": -1.2, "magnetic_order": "ferrimagnetic"}], "functionals with a Hubbard U": [{"method": "PBE+U", "program": "our DFT code", "is_fitted_to_such_measurements": true, "notes": ["The reference energies of O₂, F₂, Cl₂ and each metal with a U, and most values of U, were fitted to measured formation enthalpies, which may have included this crystal's."], "values": {"formation energy": -0.885}, "volume_above_measured_percent": 4.9, "magnetic_order": "ferromagnetic", "vCPU_hours": 0.22, "longest_run": "Our DFT code, PBE+U single point (14 atoms, 4×4×4 k-mesh, spin-polarised, light settings): 16 s on 4 vCPUs (AMD EPYC)"}], "hybrid functionals": [{"method": "B3LYP", "program": "our DFT code", "values": {"formation energy": -1.165}, "volume_above_measured_percent": 4.8, "magnetic_order": "ferrimagnetic, undecided", "vCPU_hours": 1.8, "longest_run": "Our DFT code, B3LYP single point with band energies (14 atoms, 3×3×3 k-mesh, bands at 2 k-points, spin-polarised): 1.7 min on 16 vCPUs (AMD EPYC)"}, {"method": "HSE06", "program": "our DFT code", "values": {"formation energy": -1.138}, "volume_above_measured_percent": 1.2, "magnetic_order": "ferromagnetic", "vCPU_hours": 1.6, "longest_run": "Our DFT code, HSE06 relaxation (14 atoms, 3×3×3 k-mesh, spin-polarised, 5 steps): 73 s on 16 vCPUs (Intel Xeon)"}, {"method": "HSEsol", "program": "our DFT code", "values": {"formation energy": -1.159}, "volume_above_measured_percent": -1.7, "magnetic_order": "ferromagnetic", "vCPU_hours": 3.5, "longest_run": "Our DFT code, HSEsol relaxation (14 atoms, 3×3×3 k-mesh, spin-polarised, 4 steps): 4.5 min on 16 vCPUs (Intel Xeon)"}, {"method": "PBE0", "program": "our DFT code", "values": {"formation energy": -1.145}, "volume_above_measured_percent": 1.1, "magnetic_order": "ferromagnetic", "vCPU_hours": 2.0, "longest_run": "Our DFT code, PBE0 relaxation (14 atoms, 3×3×3 k-mesh, spin-polarised, 5 steps): 95 s on 16 vCPUs (Intel Xeon)"}, {"method": "r²SCAN0", "program": "our DFT code", "values": {"formation energy": -1.289}, "volume_above_measured_percent": 1.5, "magnetic_order": "ferromagnetic", "vCPU_hours": 1.7, "longest_run": "Our DFT code, r²SCAN0 relaxation (14 atoms, 3×3×3 k-mesh, spin-polarised, 5 steps): 76 s on 16 vCPUs (Intel Xeon)"}, {"method": "r²SCANh", "program": "our DFT code", "values": {"formation energy": -1.2}, "volume_above_measured_percent": 1.0, "magnetic_order": "ferromagnetic", "vCPU_hours": 1.6, "longest_run": "Our DFT code, r²SCANh single point with band energies (14 atoms, 3×3×3 k-mesh, bands at 3 k-points, spin-polarised): 60 s on 16 vCPUs (Intel Xeon)"}]}, "without_a_value": [{"methods": ["AM05 in VASP"], "why": "It ran, and gave no value of this that we count. Its report says: Elemental S couldn't be calculated in AM05, so there is no formation energy."}], "notes_on_the_results": {"notes_on_several_methods": [{"methods": ["BLYP", "PBE", "revPBE", "RPBE", "BEEF-vdW"], "note": "Its formation energy is from α-Mn (space group I-43m, taken as ferrimagnetic, unlike the real metal), antiferromagnetic bcc Cr (space group Im-3m) and orthorhombic S₈ (space group Fddd)."}, {"methods": ["optB86b-vdW", "optB88-vdW", "PBE+D3", "rev-vdW-DF2", "revPBE+D3", "rVV10", "vdW-DF2", "OFR2", "revTPSS"], "note": "Its formation energy is from antiferromagnetic γ-Mn (space group I4/mmm, not its usual form), antiferromagnetic bcc Cr (space group Im-3m) and orthorhombic S₈ (space group Fddd)."}, {"methods": ["PBE+D3", "revPBE+D3", "r²SCAN+D3", "HSE06+D3"], "note": "D3's coefficients change steeply with this crystal's size, which may have given it a false cell, energy, modulus or magnetic order."}, {"methods": ["LAK", "r²SCAN+D3", "r²SCAN+D4", "SCAN", "B3LYP", "HSE06", "HSEsol", "PBE0", "r²SCAN0", "r²SCANh"], "note": "Its formation energy is from antiferromagnetic δ-Mn (space group Im-3m, not its usual form), antiferromagnetic bcc Cr (space group Im-3m) and orthorhombic S₈ (space group Fddd)."}]}}